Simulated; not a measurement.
{"formula": "Sc3Ni6Ga2", "space_group": "Im-3m", "property": "electric field gradients and quadrupole couplings", "method": {"name": "r²SCAN", "program": "our DFT code", "known_error": "In our tests on 74 crystals, 83 quadrupole couplings of various elements lay typically 10% from the measured ones, and within 25% four times in five, though small ones can be far off."}, "notes": ["The gradients are for atoms at rest. Vzz is the tensor's principal value of largest size. A coupling is the size of eQVzz/h, for the isotope's tabulated quadrupole moment Q (Stone, IAEA, INDC(NDS)-0833, 2021).", "The gradient at Ni is less sure than the known error says. In our repeats of gradients over 0.3 × 10²¹ V/m² that passed our other checks, our DFT code's and VASP's sizes differed by over a quarter at 17 of 48 sites of Ni and 12 of 44 of Ir, against 4% of all others."], "caution": "Some of these results are doubtful; see the notes after them.", "structure": {"cell": {"a": 8.538}, "sites": [["Sc", "12e", 0.2894, 0, 0], ["Ni", "24h", 0, 0.3418, 0.3418], ["Ga", "8c", 0.25, 0.25, 0.25]], "relaxed_in": "r²SCAN", "starting_structure": "a calculated one from the Alexandria database"}, "values": {"sites": {"Sc": {"Vzz_1e21_V_per_m2": 0.93, "asymmetry": 0.0, "isotope": "45Sc", "quadrupole_coupling_size_MHz": 4.96, "highest_NQR_line_MHz": 1.06}, "Ni": {"Vzz_1e21_V_per_m2": -2.86, "asymmetry": 0.16, "isotope": "61Ni", "quadrupole_coupling_size_MHz": 11.2, "highest_NQR_line_MHz": 5.62}, "Ga": {"Vzz_1e21_V_per_m2": 5.17, "asymmetry": 0.0, "Vzz_axis": "along ⟨111⟩", "isotope": "69Ga", "quadrupole_coupling_size_MHz": 21.4, "highest_NQR_line_MHz": 10.7}}}, "ground_state": {"method": "r²SCAN", "program": "our DFT code", "energy_above_hull_meV_per_atom": 0, "magnetic_order": "none"}, "notes_on_the_results": {"notes": ["Among the atoms of Ga, Vzz lies along 4 different directions.", "By Löwdin's projections, Ga's p orbital along the axis of Vzz holds 1.00 electrons, and the two across it 0.92 each on average. These counts move charge from anions to cations, so they compare only between sites with like neighbours, and to about 0.03 electron. In our tests an imbalance of under 0.2 electron followed the gradient poorly.", "At Sc and Ni, a coarser mesh of k-points may change the gradient by up to a quarter, or by 0.04 × 10²¹ V/m² where it is small."]}, "run_times": {"this_property": ["Our DFT code, r²SCAN single point with electric field gradients (22 atoms, 9×9×9 k-mesh): 38 s on 16 vCPUs (Intel Xeon).", "Our DFT code, r²SCAN single point with electric field gradients (22 atoms, 7×7×7 k-mesh): 32 s on 4 vCPUs (Intel Xeon).", "Our DFT code, r²SCAN single point (22 atoms, 7×7×7 k-mesh): 66 s on 4 vCPUs (Intel Xeon).", "Together these used 17 vCPU-minutes."]}}